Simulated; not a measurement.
{"formula": "HfTiCr4", "space_group": "F-43m", "property": "optical response and colour of a metal", "method": {"name": "r²SCAN", "program": "dft", "known_error": "In our tests on 21 metals, its reflectance near 633 nm missed the measured one by 4 percentage points in the median, but by 19 to 28 in copper, TiN and AuAl₂, and in an earlier test by 38 in VN."}, "notes": ["The spectrum is that of independent particles, without local fields or spin–orbit coupling. The free electrons' damping isn't calculated, but taken as 0.1 eV. The transitions between bands are smeared by 0.1 eV, and their lifetimes, which would smooth peaks and dips, are left out.", "A reflectance is a flat surface's at normal incidence, and the colour is that of its mirror reflection in daylight. They and ε are means over polarisations. The film is free-standing and has that mean ε, and the sunlight is AM1.5G. The sphere is far smaller than the wavelength, and a value for a range is a mean over photon energy. The dip is the lowest clear local minimum from 390 to 750 nm, and its place is only rough.", "The lowest plasmon is taken as the first energy at which ε₁ rises through zero with an ε₂ under 2, or under 5 if that zero is sharp. The strongest peak of energy loss can lie far higher. Over 8 eV ε₁ often grazes zero, so the plasmon can be many eV wide, and another zero could have counted. Its energy hasn't been tested against measurement.", "The remaining notes are on the crystal's structure and ground state.", "r²SCAN puts the magnetic metals Cr, Fe and Co too low in energy beside many of their compounds, so one that has been made can seem unstable, most of all where that element is among its competing phases."], "values": {"unscreened_plasma_energy_of_free_electrons_eV": 4.08, "lowest_plasmon_eV": 10.16, "interband_onset_eV": null, "reflectance_percent": {"450 nm": 62, "550 nm": 66, "633 nm": 69, "650 nm": 69}, "permittivity_at_633_nm": {"ε1": -9.3, "ε2": 46}, "dip_in_reflectance": {"wavelength_nm": 400, "reflectance_percent": 56}, "interband_ε2": {"0.5 eV": 28, "0.75 eV": 46, "1 eV": 46, "1.25 eV": 44, "1.5 eV": 50, "2 eV": 42, "3 eV": 19, "5 eV": 8.5}, "plasmonic_quality_−ε1/ε2_at_633_nm": 0.2, "colour_CIELAB": {"L*": 85, "a*": -1, "b*": 5, "C*": 5}, "sunlight_absorbed_by_an_opaque_piece_percent": 36, "daylight_through_a_10_nm_film_percent": 11, "absorption_of_a_small_sphere_in_water_um2_per_um3": {"400 to 700 nm": 9.7, "700 to 1350 nm": 2.4}, "mean_interband_ε2_from_800_to_2500_nm": 44}, "structure": {"cell": {"a": 6.943}, "sites": [["Hf", "4a", 0, 0, 0], ["Ti", "4c", 0.25, 0.25, 0.25], ["Cr", "16e", 0.6248, 0.6248, 0.6248]], "relaxed_in": "r²SCAN", "starting_structure": "a calculated one from the Alexandria database"}, "ground_state": {"method": "r²SCAN", "program": "dft", "energy_above_hull_meV_per_atom": 100, "magnetic_order": "none"}, "notes_on_the_results": {"notes": ["The mean ε₁ first rises through zero at 0.48 eV, but with an ε₂ of 40 that is too damped to count as a plasmon. The lowest zero that is sharp, or has little loss, is the plasmon at 10.16 eV.", "Up to 8 eV, the mean ε₂ of the transitions between bands has a local peak of 53 at 1.7 eV. It is already over 1 at 0.3 eV, the lowest energy that is looked at, so no onset is given. A clear window, in which it stays under 1 just above the plasmon, is looked for only where the plasmon lies under 5 eV.", "The absorption of a small sphere of it in water has no strong, clear peak between 0.5 and 5 eV, but rises to 59 μm² per μm³ by 5 eV. The sphere's plasmon needs ε₁ near −3.5 and a small ε₂."]}, "run_times": {"this_property": ["r²SCAN single point with independent-particle optics (6 atoms, 9×9×9 k-mesh, 106 bands, k·p interpolation between the k-points): 50 s on 4 vCPUs (AMD EPYC)."]}}